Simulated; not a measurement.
{"formula": "BiRhTeO6", "space_group": "P-31c", "property": "elastic stiffness", "method": {"name": "r²SCAN, from the stresses under strains of about 1% with the atoms relaxed, at 0 K", "program": "dft", "known_error": "In our tests of r²SCAN on semiconductors and insulators without moments, the bulk modulus was typically 6% from the measured one (167 crystals), and the shear modulus 4%, mostly too high (57)."}, "notes": ["The constants are the independent ones, in Voigt's notation, with x along a and y in the plane of a and b.", "The first three moduli are a polycrystal's, as Hill's means of Reuss's and Voigt's bounds, and they give the sound speeds and the Debye temperature. The hydrostatic bulk modulus is a single crystal's, in the limit of zero pressure. The minimum conductivity is Cahill's estimate of what vibrations alone would carry in the same solid fully disordered, at high temperature, and isn't the crystal's.", "An elastically stable crystal can still have unstable vibrations.", "The values leave out spin–orbit coupling.", "The remaining notes are on the crystal's structure and ground state.", "In our tests on compounds of Rh, Ir, Pd, Pt or Au with oxygen or a halogen, the gap in r²SCAN was typically 30 to 50% narrower than HSE06's, which may itself be too wide.", "With spin–orbit coupling a gap in r²SCAN is usually too narrow, so it needn't be nearer the real one than the gap without."], "values": {"bulk_modulus_GPa": 154, "shear_modulus_GPa": 66.3, "young_modulus_GPa": 174, "poisson_ratio": 0.31, "elastically_stable": true, "elastic_constants_GPa": {"C11": 279, "C12": 141, "C13": 109, "C33": 170, "C44": 75.7, "C15": 15.1}, "density_g_per_cm3": 7.52, "hydrostatic_bulk_modulus_GPa": 147, "bulk_modulus_bounds_GPa": [147, 160], "shear_modulus_bounds_GPa": [64.0, 68.6], "universal_anisotropy_index": 0.45, "bulk_over_shear_modulus": 2.32, "young_moduli_along_x_y_z_GPa": [179, 179, 114], "linear_compressibilities_along_x_y_z_per_TPa": [1.29, 1.29, 4.22], "longitudinal_sound_speed_km_per_s": 5.67, "transverse_sound_speed_km_per_s": 2.97, "mean_sound_speed_km_per_s": 3.32, "debye_temperature_K": 419, "minimum_lattice_thermal_conductivity_W_per_m_K": 1.2}, "structure": {"cell": {"a": 5.24, "c": 9.946}, "sites": [["Bi", "2b", 0, 0, 0], ["Rh", "2c", "1/3", "2/3", 0.25], ["Te", "2d", "2/3", "1/3", 0.25], ["O", "12i", 0.012, 0.3706, 0.6414]], "relaxed_in": "r²SCAN", "starting_structure": "a calculated one from the Alexandria database"}, "ground_state": {"method": "r²SCAN", "program": "dft", "energy_above_hull_meV_per_atom": 0, "magnetic_order": "none"}, "run_times": {"this_property": ["r²SCAN relaxation in a fixed cell for the elastic constants, 5 runs (18 atoms, 75 k-points): from 7 s (2 steps) to 16 s (5 steps) on 16 vCPUs (AMD EPYC), summing to 68 s."]}}